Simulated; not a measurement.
{"film": "amorphous InGaZnO₄", "defect": "one added H", "method": "Plane-wave PAW DFT in VASP 6.6.1, with the potentials In_d, Ga_d_GW, Zn, O and H, at 450 eV, in a periodic amorphous cell of about 72 metal atoms, made self-consistent at the one k-point (¼, ¼, ¼). Each run begins with a rough one in PBEsol, which in a charged cell gives a BRMIX warning, as it starts from neutral atoms. Every run is a single point at a structure that r²SCAN relaxed in our DFT code, in a cell that a learned potential had quenched. A defect's structure is a minimum from a search about one site. It needn't be the lowest there, nor its charge the stable one. The cell has one defect for about 100 O, and a uniform background cancels any charge. Its O are matched to the perfect film's by the least movement, which also names any vacant site, and a distance from the defect is from the nearest of that site and its H. r²SCAN and LAK are meta-GGAs, and HSE06 is a screened hybrid. A quadrupole coupling, as NMR sees it, is C_Q = eQV_zz/h, where V_zz is the largest principal value in size of the electric field gradient at the nucleus, with the atoms at rest and no spin. η is that tensor's asymmetry, from 0 to 1, and near 1 the sign of C_Q means little. Q is 2.85783 for ²H, −25.58 for ¹⁷O, 772 for ¹¹⁵In, 107 for ⁷¹Ga and 122 for ⁶⁷Zn, in mb (Pyykkö, Mol. Phys. 116, 1328, 2018), the last good to 8%. The cores are frozen, so their polarisation is left out. The atoms described are any H, any hydroxyl's O, the nearest metal to any H on metal and, where electrons are trapped, the nearby metal or pair of metals whose spheres gain most s electrons in r²SCAN. Beside an H, those must also match the metals that hold the electrons in our DFT code. If that leaves no O or no metal, the most changed one is added, which is that within 4 Å whose 1s level the defect moves most, up or down. In, Ga and Zn count as bonded to O within 2.65, 2.35 and 2.5 Å, and to H within 2.45, 2.2 and 2.25, and H to O within 1.3.", "film's_making": "The film is modelled by 8 cubic, periodic and stoichiometric cells of 168 atoms, with no surface and no hydrogen of their own. A learned potential cooled each from a melt, at 10 K/ps from 1,900 to 700 K, at no pressure. r²SCAN relaxed the cells to zero pressure, though a cube keeps a shear stress of about 1 GPa, and aged them: it put a vacancy (neutral, and +2) or a proton at each O, or a hydride beside each metal atom, relaxed, undid that and relaxed again, and kept any form that was over 0.04 eV lower with no O–O or metal–metal bond. A wider search can still find lower ones. A sputtered or ALD film isn't made so, and its structure may differ.", "known_errors": "Against PySCF's r²SCAN with all electrons in 11 small molecules, the gradients at In, Ga and Zn were on average 10 to 12% too small with the usual potentials, and 2 to 4% with semicore ones, which free the next s and p shells. With either they were about 4% too small at O, and 3% too large at H. In four cells of amorphous InGaZnO₄, semicore potentials raised In's by 10%, Ga's by 9% and Zn's by 4%. No value here is corrected for that. In five defects' cells with the usual potentials, a cutoff of 600 eV or four k-points moved an element's in r²SCAN by under 1% on average. No larger cell was tried, and no second code has repeated a film.", "lab_check": "Against seven measured couplings of Zn, Ga and O in crystalline oxides and hydroxides, r²SCAN's median miss was 20%, which misses our bar of 15%, LAK's 20% and HSE06's 18%. r²SCAN's were 20 to 26% too small at three Ga, 43% at the one Zn, and up to 17% too large at three O. With semicore potentials, which we tried afterwards, its median miss was 18%. We found none at In or H, or in a film.", "series": "Quadrupole couplings: added H atoms in amorphous InGaZnO₄", "cell": {"name": "cell 4, site 73", "atoms_with_no_defect": "In24 Ga24 Zn24 O96", "side_Å": 12.96, "film's_density_g/cm³": 5.84}, "charge": "+1", "hydrogen_is": "a hydroxyl", "atoms_within_4_Å_of_the_defect_or_described_below,_by_their_numbers_in_this_cell,_xyz_in_Å": "H 168: 0.00 0.00 0.00; O 73: 0.63 0.01 0.75; O 150: -0.92 -0.76 -1.92; Ga 42: 0.57 1.70 1.77; O 93: -1.93 -1.40 1.08; In 5: 2.67 0.38 -0.02; O 153: 0.41 1.91 -1.92; In 4: -0.17 -2.24 1.62; O 144: -1.36 2.01 1.42; O 75: 2.14 -0.63 -1.88; Ga 40: -0.90 0.86 -2.82; In 13: 0.71 -2.03 -2.22; In 3: -0.91 2.96 -0.55; In 22: -2.71 -1.31 -0.92; O 80: 0.49 -3.10 -0.43; In 19: -2.74 0.40 1.81; O 152: -3.29 0.57 -0.25; O 77: 0.84 3.16 0.70; O 164: 2.67 1.27 1.96; O 161: -2.15 2.25 -2.29; O 79: 1.89 -2.74 1.99; O 123: 0.52 1.42 3.57; In 10: 2.22 1.16 -2.97", "nuclei": [{"nucleus": "²H of atom 168", "is": "a hydroxyl's H", "neighbours_(and_how_many_O_each_metal_has)": "nearest O at 0.975 and 2.26 Å; its O has Ga at 1.98 Å (5 O), In at 2.21 Å (5 O), In at 2.54 Å (6 O)", "C_Q_MHz": {"r²SCAN": 0.27, "LAK": 0.27, "HSE06": 0.271}, "η": {"r²SCAN": 0.03, "LAK": 0.03, "HSE06": 0.03}}, {"nucleus": "¹⁷O of atom 73", "is": "a hydroxyl's O", "neighbours_(and_how_many_O_each_metal_has)": "Ga at 1.98 Å (5 O), In at 2.21 Å (5 O), In at 2.54 Å (6 O); H at 0.975 Å", "from_the_defect_Å": 0.98, "in_the_perfect_film": "Ga at 1.85 Å (4 O), In at 2.10 Å (5 O), In at 2.14 Å (5 O)", "moved_from_there_Å": 0.14, "in_the_perfect_film_in_r²SCAN": {"C_Q_MHz": 5.42, "η": 0.23}, "C_Q_MHz": {"r²SCAN": -5.73, "LAK": -6.02, "HSE06": -5.72}, "η": {"r²SCAN": 0.18, "LAK": 0.18, "HSE06": 0.18}}, {"nucleus": "⁷¹Ga of atom 42", "is": "the most changed metal within 4 Å", "neighbours": "O at 1.82, 1.83, 1.98, 1.98 and 2.15 Å; nearest metal In at 3.03 Å", "from_the_defect_Å": 2.52, "in_the_perfect_film": "O at 1.83, 1.84, 1.85 and 1.93 Å; nearest metal In at 2.98 Å", "moved_from_there_Å": 0.18, "in_the_perfect_film_in_r²SCAN": {"C_Q_MHz": 19.8, "η": 0.4}, "C_Q_MHz": {"r²SCAN": -24.1, "LAK": -24.3, "HSE06": -25.2}, "η": {"r²SCAN": 0.13, "LAK": 0.14, "HSE06": 0.14}}], "other_atoms_within_4_Å": {"columns": "the atom (and its neighbours), its distance from the defect in Å, C_Q in MHz in the perfect film in r²SCAN, the same here in r²SCAN, LAK and HSE06, and η here in r²SCAN", "rows": ["O 150 (In2Ga) 2.26 5.46 4.69 4.31 4.97 0.30", "O 93 (In3) 2.62 4.75 5.09 4.68 5.33 0.48", "In 5 (5 O) 2.69 -127 -149 -148 -158 0.85", "O 153 (In2GaZn) 2.74 2.26 2.03 1.89 2.16 0.68", "In 4 (6 O, was 5 O) 2.77 241 320 318 338 0.90", "O 144 (In2GaZn) 2.81 2.30 2.26 2.12 2.39 0.58", "O 75 (In3) 2.92 5.36 5.46 5.07 5.66 0.78", "Ga 40 (5 O) 3.08 -14.9 -11.6 -11.6 -11.9 0.95", "In 13 (4 O) 3.09 -147 -149 -146 -159 0.30", "In 3 (6 O) 3.15 153 143 141 150 0.28", "In 22 (5 O) 3.15 250 242 240 257 0.98", "O 80 (In2Zn2) 3.17 -3.18 -3.21 -2.98 -3.43 0.33", "In 19 (5 O) 3.31 107 114 111 119 0.17", "O 152 (In3) 3.34 4.75 4.86 4.40 5.17 0.39", "O 77 (In2Ga) 3.34 5.38 5.36 4.93 5.64 0.51", "O 164 (In2Ga2, was In2Ga) 3.55 4.18 3.86 3.59 4.08 0.28", "O 161 (In3Ga) 3.86 1.76 1.79 1.78 1.83 0.40", "O 79 (InGa2Zn) 3.88 3.52 3.99 3.70 4.16 0.80", "O 123 (InGa2) 3.88 4.78 4.83 4.36 5.13 0.13", "In 10 (6 O) 3.88 -125 118 115 124 0.98"]}, "run_times": ["r²SCAN ground state, with core levels and field gradients, in VASP, 2 runs (168 to 169 atoms): 1,402 to 1,881 s each on 16 vCPUs (AMD EPYC, Intel Xeon).", "LAK ground state, with core levels and field gradients, in VASP (169 atoms): 938 s on 16 vCPUs (AMD EPYC).", "HSE06 ground state, with core levels and field gradients, in VASP (169 atoms): 2,806 s on 16 vCPUs (Intel Xeon)."]}